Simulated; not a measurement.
{"formula": "RbNpS3", "space_group": "Pm-3m", "property": "band gap", "method": {"name": "HSE06, without phonons or spin–orbit coupling", "program": "dft"}, "notes": ["HSE06 exaggerates a metal's splitting of the spins, and can make a half-metal of one that really has no such gap, or no moments.", "The calculation keeps the crystal's symmetry, so it could miss a gap that needs orbitals or charges to order, or atoms to pair.", "The remaining notes are on the crystal's structure and ground state.", "A partly filled 5f shell has several states in r²SCAN, and a calculation can end in one that is up to 0.1 eV per atom above the lowest, with another gap and another ranking of the magnetic orders.", "The ground state's moments on neptunium are the spins alone, without the orbital moments that spin–orbit coupling brings. The real moments on neptunium, and their order, may be quite different, or they may vanish.", "r²SCAN puts the filled 5f levels of neptunium too high and the empty ones too low, which can close a gap, and then makes its magnetic order unreliable.", "r²SCAN+rVV10 can give a metal moments that are too large, or that the real one lacks, and can choose the wrong order."], "caution": "Some of these results are doubtful; see the notes after them.", "values": {"band_gap_eV": 0.0, "gap_of_one_spin_eV": 3.39}, "structure": {"cell": {"a": 5.17}, "sites": [["Rb", "1a", 0, 0, 0], ["Np", "1b", 0.5, 0.5, 0.5], ["S", "3c", 0, 0.5, 0.5]], "relaxed_in": "r²SCAN+rVV10", "starting_structure": "a calculated one from the Alexandria database"}, "ground_state": {"method": "r²SCAN+rVV10", "program": "dft", "energy_above_hull_meV_per_atom": 133, "band_gap_eV": 0.0, "band_gap_with_spin_orbit_eV": 0.0, "magnetic_order": "ferromagnetic"}, "notes_on_the_results": {"notes": ["It is a half-metal in HSE06: the minority spin has a gap of 3.39 eV, with the Fermi level about 0.7 eV above the gap's lower edge.", "HSE06's state is the lower of two that were found with the d or f orbitals filled differently, by 39 meV per atom.", "In r²SCAN+rVV10 it is a half-metal too.", "The remaining notes are on the crystal's structure and ground state.", "Spin–orbit coupling takes the ground state's density of states at the Fermi level from 0.44 to 0.35 per eV per atom."], "on_the_method": {"known_error": "In our tests HSE06 and r²SCAN disagreed on which magnets are half-metals, as on Co₂MnSi and Co₂FeSi, and we have no test of one spin's gap against measurement."}}, "run_times": {"this_property": ["HSE06 single point with band energies, 4 runs (5 atoms, 108 k-points, bands at 5 k-points, spin-polarised): 81 s to 23 min each on 16 vCPUs (AMD EPYC), summing to 29 min.", "PBEsol+U single point, 5 runs (5 atoms, 3×3×3 k-mesh, spin-polarised): 5 to 16 s each on 4 vCPUs (Intel Xeon), summing to 42 s.", "PBEsol+U search for the lowest filling of the orbitals (5 atoms, 3×3×3 k-mesh, spin-polarised, light settings): 40 s on 4 vCPUs (Intel Xeon).", "Together these used 7.7 vCPU-hours."]}}